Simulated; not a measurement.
{"subject": "InGaZnO₄ with Mn on 11.1% of the In sites (1.4×10²¹ cm⁻³)", "series": ["Dopants on 11.1% of the In sites of InGaZnO₄ (1.4×10²¹ cm⁻³)", "Mn on In in InGaZnO₄"], "host": {"name": "InGaZnO₄", "space_group": "R3m", "conventional_vectors_ang": {"a": [-1.655, 2.867, 0.0], "b": [3.311, 0.0, 0.0], "c": [0.0, 0.0, -25.765]}, "about": "Its lattice was relaxed beforehand in our DFT code, with r²SCAN. It's a crystal with its Ga and Zn in separate layers. Real IGZO has those mixed, and in transistors is mostly amorphous.", "conduction_edge_at": "Γ", "valence_edge_at": "0.33 of the way from Γ to Z"}, "cell": {"about": "One neutral dopant in a periodic cell with the undoped lattice, so the dopants form an ordered array, all of them substitutional, with no pairs, clusters or compensating defects. It doesn't show whether so much can be dissolved, or how much of it would be active in a real sample. In particular, one neutral dopant can't form a negative DX centre by taking another's electron.", "formula": "Zn9In8Ga9O36Mn", "nearest_dopants_apart_ang": 9.9, "vectors_ang": [[-4.966, 8.601, 0.0], [9.932, 0.0, 0.0], [4.966, -0.956, -8.588]]}, "structure": {"method": "r²SCAN in VASP 6.6.1 (our patched build), on a k-mesh of 3×3×3, through Γ, with our own optimiser. PBEsol first relaxed 7 starts with no symmetry in a cell of 63 atoms: the dopant on its site, with its neighbours moved out or in, with a bond broken in either of two ways, and shaken. r²SCAN then relaxed the lowest few there, each with the symmetry that it nearly had, and the best once more with no symmetry and a bond stretched. That search was repeated in a cell of 28 atoms, where free electrons cost more, and its best form, if new, was tried too. A form with less symmetry is taken only if it's lower by about 0.03 eV. In r²SCAN, a dopant whose valence differs from the replaced atom's began with a moment, and unless one is given lost it, or was lower without it. A hybrid's own relaxation, which wasn't run, might trap a carrier that this leaves free.", "known_error": "The search can miss a lower form for a dopant with two or more spare electrons. ", "site": "In site, beside 6 O", "point_group": "m", "dopant's_move_ang": 0.01, "bonds_ang": ["O 2.001", "O 2.001", "O 2.010", "O 2.010", "O 2.228", "O 2.245"], "moment_bohr_magnetons": 4.0, "the_replaced_atom's_bonds_ang": ["O 2.185", "O 2.185", "O 2.185", "O 2.191", "O 2.191", "O 2.191"], "atoms_near_the_dopant_ang": ["Mn 0.000 0.000 0.000", "O 1.492 0.886 0.997", "O -1.492 0.886 0.997", "O 1.495 -0.876 -1.018", "O -1.495 -0.876 -1.018", "O 0.000 -1.942 1.092", "O 0.000 1.954 -1.105", "O 0.000 0.043 -3.126", "In 3.277 0.006 -0.009", "In -3.277 0.006 -0.009", "In 1.630 -2.851 0.027", "In -1.630 -2.851 0.027", "In -1.630 2.865 -0.022", "In 1.630 2.865 -0.022", "Zn 1.624 0.938 2.981", "Zn -1.624 0.938 2.981", "Ga 1.629 -0.920 -3.011", "Ga -1.629 -0.920 -3.011", "Zn 0.000 -1.913 3.034", "Ga 0.000 1.955 -3.023", "O 0.000 0.002 3.633", "O 3.300 -1.888 1.053", "O -3.300 -1.888 1.053", "O 3.306 1.913 -1.049", "O -3.306 1.913 -1.049", "O 0.000 -3.839 -1.057", "O 0.000 3.839 1.065"], "notes": ["This cell's shape keeps only a mirror of the crystal's symmetry."]}, "lattice_strain": {"method": "r²SCAN in VASP 6.6.1 (our patched build): the doped cell's stress, less the undoped cell's and corrected for the plane waves' cutoff and the forces left on its atoms, over the host's stiffness. This is the strain that would free the cell, to first order, averaged over the dopant's orientations. It includes the free carriers' own effect. The bands below are at the undoped lattice, and the gap's further change is the undoped host's under this strain, in r²SCAN.", "known_error": "Against measured lattices, for 17 dopants in Si, Ge, diamond, GaAs, GaSb and two oxides, the median error in the strain over the dopants' density was 0.25 Å³, or 9%, with every sign right, which passed our check. In those oxides, Nb's in SrTiO₃ was 1% too large, and Sn's in In₂O₃ 37% too small. It has no layered host.", "mean_linear_strain_percent": -0.277, "by_axis_percent": {"across c": -0.365, "along c": -0.101}, "linear_strain_over_the_dopants'_density_ang3": -2.03, "gap's_further_change_eV": 0.028}, "bands": {"method": "Each method is a self-consistent run in VASP 6.6.1 (our patched build) on the structure above, with a Gaussian smearing of 0.08 eV and no spin–orbit coupling. Our own script unfolds its orbitals by projecting them on the host's Bloch states. A doped cell's band edge is where most of the weight of the host's edge state has gone, so the dopant's own states may lie in the gap beyond it. Where the dopant splits degenerate states, an edge or valley is the mean of those that fold onto one k-point of the cell. Changes are from the same cell with no dopant, and an edge's own shift is against the mean potential at the cores of the host's atoms beyond the dopant's neighbours. A share on an atom is that of the weight within all the atoms' spheres. Carriers count as free where over half of their orbital (or 35%, if that gives a whole number of them) lies on the host's few states nearest the edge, or nearly all on its nearest dozen, and the edge itself holds some. Two filled orbitals that share one such state evenly count as one. The plane waves reach 430 eV, with the PAW files Ga_d_GW, In_d_GW, Mn_pv, O_GW and Zn_GW. The array folds host states near the conduction edge onto each other, and the dopant's self-consistent potential mixes them. The scattering potential is the root-mean-square matrix element between those that first become nearly level, about 1.51 eV from the edge and 0.73 Å⁻¹ apart, times the cell's volume. Where a second band is nearly level at the same wavevector, the mean includes the element with it too, which may be zero by symmetry. In the Born approximation the rate of scattering between them goes as its square. It isn't a mobility, and says nothing of scattering between other states. It's left out where the dopant mixes them strongly with further levels. Levels are from the doped cell's valence edge, and their ranges are over the k-points that were run. The dopant's own are the states with over a quarter of their weight on it, within the energies that were looked at.", "known_error": "Which of a dopant's carriers are bound, and its own levels, weren't checked against measurements, and one dopant in a cell can't be a mixture of charge states. Mo on 6.25% of In₂O₃'s In sites has no free electrons here in HSE06, though measured Mo-doped films have 2 to 5×10²⁰ cm⁻³. In our tests on F in ZnO and Al in Si, a cutoff of 620 eV with finer grids moved the meta-GGAs' change of gap, Fermi level and mass by at most 1%. For Al in 54 atoms of Si, a finer k-mesh moved HSE06's by 3%, 1% and under 1%. The array's shape matters. For 147 dopants in two shapes of cell, scaled to one concentration, r²SCAN's change of gap differed by a median of 0.012 eV (28% of it), and for one in ten by over 0.04 eV, or more than its own size. ", "HSE06, a screened hybrid": {"k_mesh": "2×2×2, shifted off Γ", "spin": "It was started with a moment, and the array's moments are all parallel. An edge's level is the two spins' mean.", "outcome": "It gives no free carriers.", "moment_bohr_magnetons": {"cell": 4.0, "in_the_dopant's_sphere": 3.85, "in_its_neighbours'": -0.02}, "undoped_gap_eV": 2.995, "gap_change_eV": 0.08, "conduction_edge": {"shift_eV": 0.086, "weight_kept_percent": 99, "on_the_dopant_percent": 0.9, "minority_spin_over_majority_eV": 0.012}, "valence_edge": {"shift_eV": 0.007, "weight_kept_percent": 96, "on_the_dopant_percent": 0.2, "minority_spin_over_majority_eV": 0.0}, "gap_between_the_cell's_filled_and_empty_bands_at_the_k_points_run_eV": 2.301, "conduction_band_at_the_level_that_one_electron_for_each_dopant_would_reach": {"slope_over_the_undoped_band's": 0.97, "with_only_the_seven_nearest_put_down_to_the_array": 0.97, "with_the_array's_own_slowing": 0.96, "weight_kept_percent": 96, "on_the_dopant_percent": 1.8, "mostly_in_its_shell": "d", "on_the_replaced_atom_when_undoped_percent": 2.9}, "scattering_potential_for_electrons_eV_ang3": 34.0, "impurity_bands_in_the_gap": [{"spin": "majority", "mean_eV": 0.71, "range_eV": [0.65, 0.77], "filled_percent": 100, "on_the_dopant_percent": 39, "on_its_neighbours_percent": 47, "can_hold_electrons": 1}], "dopant's_own_levels": [{"shell": "d", "lies": "in the gap", "spin": "majority", "mean_eV": 0.71, "range_eV": [0.69, 0.73], "filled_percent": 100, "on_the_dopant_percent": 39}, {"shell": "d", "lies": "in the conduction band", "spin": "majority", "mean_eV": 3.52, "range_eV": [3.48, 3.56], "filled_percent": 0, "on_the_dopant_percent": 64}, {"shell": "d", "lies": "in the conduction band", "spin": "minority", "mean_eV": 5.88, "range_eV": [5.27, 6.99], "filled_percent": 0, "on_the_dopant_percent": 68}], "energies_looked_at_eV": [-1.2, 6.6], "notes": ["The cell's own gap is narrower than that between these edges, since other states lie between them."]}, "r²SCAN, a meta-GGA": {"k_mesh": "3×3×3, through Γ", "spin": "It was started with a moment, and the array's moments are all parallel. An edge's level is the two spins' mean.", "outcome": "It gives no free carriers.", "moment_bohr_magnetons": {"cell": 4.0, "in_the_dopant's_sphere": 3.79, "in_its_neighbours'": 0.01}, "undoped_gap_eV": 1.749, "gap_change_eV": 0.089, "conduction_edge": {"shift_eV": 0.088, "weight_kept_percent": 98, "on_the_dopant_percent": 1.0, "minority_spin_over_majority_eV": 0.015}, "valence_edge": {"shift_eV": -0.001, "weight_kept_percent": 97, "on_the_dopant_percent": 0.3, "minority_spin_over_majority_eV": -0.002}, "gap_between_the_cell's_filled_and_empty_bands_at_the_k_points_run_eV": 0.704, "conduction_band_at_the_level_that_one_electron_for_each_dopant_would_reach": {"slope_over_the_undoped_band's": 0.96, "with_only_the_seven_nearest_put_down_to_the_array": 0.95, "with_the_array's_own_slowing": 0.94, "weight_kept_percent": 94, "on_the_dopant_percent": 3.1, "mostly_in_its_shell": "d", "on_the_replaced_atom_when_undoped_percent": 3.0}, "scattering_potential_for_electrons_eV_ang3": 28.0, "impurity_bands_in_the_gap": [{"spin": "majority", "mean_eV": 1.08, "range_eV": [1.03, 1.13], "filled_percent": 100, "on_the_dopant_percent": 55, "on_its_neighbours_percent": 35, "can_hold_electrons": 1}], "dopant's_own_levels": [{"shell": "d", "lies": "in the gap", "spin": "majority", "mean_eV": 1.08, "range_eV": [1.04, 1.13], "filled_percent": 100, "on_the_dopant_percent": 55}, {"shell": "d", "lies": "in the conduction band", "spin": "majority", "mean_eV": 2.13, "range_eV": [2.11, 2.18], "filled_percent": 0, "on_the_dopant_percent": 61}, {"shell": "d", "lies": "in the conduction band", "spin": "minority", "mean_eV": 4.11, "range_eV": [3.54, 5.35], "filled_percent": 0, "on_the_dopant_percent": 71}], "energies_looked_at_eV": [-1.1, 5.3], "notes": ["The cell's own gap is narrower than that between these edges, since other states lie between them."]}, "TASK, a meta-GGA made for band gaps": {"k_mesh": "3×3×3, through Γ", "spin": "It was started with a moment, and the array's moments are all parallel. An edge's level is the two spins' mean.", "outcome": "It gives no free carriers.", "moment_bohr_magnetons": {"cell": 4.0, "in_the_dopant's_sphere": 3.96, "in_its_neighbours'": -0.16}, "undoped_gap_eV": 2.671, "gap_change_eV": 0.094, "conduction_edge": {"shift_eV": 0.091, "weight_kept_percent": 98, "on_the_dopant_percent": 0.7, "minority_spin_over_majority_eV": 0.027}, "valence_edge": {"shift_eV": -0.002, "weight_kept_percent": 97, "on_the_dopant_percent": 0.2, "minority_spin_over_majority_eV": -0.001}, "gap_between_the_cell's_filled_and_empty_bands_at_the_k_points_run_eV": 0.849, "conduction_band_at_the_level_that_one_electron_for_each_dopant_would_reach": {"slope_over_the_undoped_band's": 0.96, "with_only_the_seven_nearest_put_down_to_the_array": 0.96, "with_the_array's_own_slowing": 0.95, "weight_kept_percent": 94, "on_the_dopant_percent": 2.8, "mostly_in_its_shell": "d", "on_the_replaced_atom_when_undoped_percent": 2.8}, "scattering_potential_for_electrons_eV_ang3": 32.0, "impurity_bands_in_the_gap": [{"spin": "majority", "mean_eV": 0.89, "range_eV": [0.84, 0.93], "filled_percent": 100, "on_the_dopant_percent": 50, "on_its_neighbours_percent": 39, "can_hold_electrons": 1}, {"spin": "majority", "mean_eV": 1.79, "range_eV": [1.78, 1.82], "filled_percent": 0, "on_the_dopant_percent": 57, "on_its_neighbours_percent": 35, "can_hold_electrons": 1}], "dopant's_own_levels": [{"shell": "d", "lies": "in the gap", "spin": "majority", "mean_eV": 0.89, "range_eV": [0.85, 0.93], "filled_percent": 100, "on_the_dopant_percent": 50}, {"shell": "d", "lies": "in the gap", "spin": "majority", "mean_eV": 1.79, "range_eV": [1.78, 1.82], "filled_percent": 0, "on_the_dopant_percent": 57}, {"shell": "d", "lies": "in the conduction band", "spin": "minority", "mean_eV": 4.99, "range_eV": [4.38, 6.05], "filled_percent": 0, "on_the_dopant_percent": 73}], "energies_looked_at_eV": [-1.2, 6.3], "notes": ["The cell's own gap is narrower than that between these edges, since other states lie between them."]}, "LAK, a meta-GGA made for gaps and bonding": {"k_mesh": "3×3×3, through Γ", "spin": "It was started with a moment, and the array's moments are all parallel. An edge's level is the two spins' mean.", "outcome": "It gives no free carriers.", "moment_bohr_magnetons": {"cell": 4.0, "in_the_dopant's_sphere": 3.79, "in_its_neighbours'": 0.03}, "undoped_gap_eV": 1.981, "gap_change_eV": 0.083, "conduction_edge": {"shift_eV": 0.082, "weight_kept_percent": 99, "on_the_dopant_percent": 1.1, "minority_spin_over_majority_eV": 0.011}, "valence_edge": {"shift_eV": -0.001, "weight_kept_percent": 97, "on_the_dopant_percent": 0.2, "minority_spin_over_majority_eV": -0.001}, "gap_between_the_cell's_filled_and_empty_bands_at_the_k_points_run_eV": 1.03, "conduction_band_at_the_level_that_one_electron_for_each_dopant_would_reach": {"slope_over_the_undoped_band's": 0.96, "with_only_the_seven_nearest_put_down_to_the_array": 0.96, "with_the_array's_own_slowing": 0.94, "weight_kept_percent": 94, "on_the_dopant_percent": 3.3, "mostly_in_its_shell": "d", "on_the_replaced_atom_when_undoped_percent": 2.9}, "scattering_potential_for_electrons_eV_ang3": 27.0, "impurity_bands_in_the_gap": [{"spin": "majority", "mean_eV": 0.98, "range_eV": [0.94, 1.03], "filled_percent": 100, "on_the_dopant_percent": 54, "on_its_neighbours_percent": 36, "can_hold_electrons": 1}], "dopant's_own_levels": [{"shell": "d", "lies": "in the gap", "spin": "majority", "mean_eV": 0.98, "range_eV": [0.94, 1.03], "filled_percent": 100, "on_the_dopant_percent": 54}, {"shell": "d", "lies": "in the conduction band", "spin": "majority", "mean_eV": 2.2, "range_eV": [2.18, 2.24], "filled_percent": 0, "on_the_dopant_percent": 63}, {"shell": "d", "lies": "in the conduction band", "spin": "minority", "mean_eV": 4.34, "range_eV": [3.72, 5.6], "filled_percent": 0, "on_the_dopant_percent": 71}], "energies_looked_at_eV": [-1.1, 5.6], "notes": ["The cell's own gap is narrower than that between these edges, since other states lie between them."]}, "agreement": "The methods agree on the number of free carriers. At the undoped lattice the gap widens in HSE06, r²SCAN, TASK and LAK."}, "run_times": ["PBEsol relaxation of a doped cell in VASP, 14 runs (28 to 63 atoms): 91 to 1,236 s each on 8 vCPUs (AMD EPYC, Intel Xeon).", "r²SCAN relaxation of a doped cell in VASP, 5 runs (28 to 63 atoms): 1,218 to 8,623 s each on 32 vCPUs (AMD EPYC, Intel Xeon).", "r²SCAN relaxation of a doped cell in VASP, 2 runs (28 atoms): 1,109 to 1,965 s each on 16 vCPUs (AMD EPYC).", "r²SCAN bands of the doped cell in VASP (63 atoms): 1,188 s on 32 vCPUs (Intel Xeon).", "r²SCAN bands of the undoped cell in VASP (63 atoms): 956 s on 32 vCPUs (AMD EPYC).", "TASK bands of the doped cell in VASP (63 atoms): 1,824 s on 32 vCPUs (AMD EPYC).", "TASK bands of the undoped cell in VASP (63 atoms): 1,059 s on 32 vCPUs (AMD EPYC).", "LAK bands of the doped cell in VASP (63 atoms): 1,145 s on 32 vCPUs (AMD EPYC).", "LAK bands of the undoped cell in VASP (63 atoms): 660 s on 32 vCPUs (AMD EPYC).", "HSE06 bands of the doped cell in VASP (63 atoms): 11,136 s on 32 vCPUs (Intel Xeon).", "HSE06 bands of the undoped cell in VASP (63 atoms): 5,249 s on 32 vCPUs (AMD EPYC).", "r²SCAN stress of the doped cell in VASP (63 atoms): 1,710 s on 32 vCPUs (AMD EPYC).", "r²SCAN stress of the undoped cell in VASP (63 atoms): 613 s on 32 vCPUs (AMD EPYC)."]}